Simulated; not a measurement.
{"formula": "C8H12CuN6O4", "space_group": "P-1", "property": "relaxed structure and formation energy", "method": {"name": "r²SCAN+rVV10", "program": "dft", "known_error": "On molecular and organic crystals with hydrogen in our tests, none with a Hubbard U, it put 14 formation energies 0.1 eV per atom below their measured enthalpies, and made volumes 5% too small, on average. Its competing phases and elements may have used any of our builds. Put on one zero, their energies agreed within 0.13 meV per atom in nine of ten, but about one magnetic run in fifty ended in another state."}, "notes": ["The hull is built from a list of measured and predicted phases of these elements, in the same method. Most of those were relaxed by a learned potential and then loosely by DFT, which in a few left the potential's cell as it was.", "In our tests the cohesive energies of 22 transition metals missed by 0.4 eV per atom on average, and a compound carries its elements' errors in proportion.", "The formation energy leaves out zero-point energy, which matters with so much hydrogen.", "The cohesive energy is relative to free atoms, and not to free molecules.", "An organic compound can lie far above the hull and still keep, since its bonds change only over high barriers.", "The groups are judged by their atoms' distances, and leave out bonds to metals.", "A label such as C1 counts that element's sites, in the structure's order.", "The formation energy is relative to fcc Cu, graphite, O₂ molecules, N₂ molecules and H₂ molecules.", "Our list of phases has no other structure of this formula, so none was compared.", "r²SCAN binds monovalent Cu in oxides too weakly against divalent Cu and the metal, by about 0.1 eV for each Cu atom in our test against measurement. So it makes Cu₂O unstable against CuO and Cu, though the real one is stable.", "Without a U, the gap in r²SCAN+rVV10 of a compound with moments on an open d shell can be several times too narrow.", "r²SCAN+rVV10 can choose the wrong magnetic order, or give one to a crystal that really has none."], "caution": "Some of these results are doubtful; see the notes after them.", "values": {"formation_energy_eV_per_atom": -0.137, "energy_above_hull_meV_per_atom": 384, "cohesive_energy_eV_per_atom": 4.46, "band_gap_eV": 1.47, "gap_is_direct": false, "least_direct_gap_eV": 2.15, "density_g_per_cm3": 1.81, "volume_Å3_per_atom": 9.48, "magnetic_order": "ferromagnetic", "kind_of_order_is_decided_in_this_method": false, "net_moment_μB_per_formula_unit": 1.0, "covalent_groups_of_non_metals_per_formula_unit": {"C4H6N2": 2, "NO2": 2}, "dimensions_of_bonding": 0, "is_polar": false, "nearest_neighbours_Å": {"C–H": 1.07, "O–N": 1.23, "C–N": 1.33, "Cu–N": 1.96}, "neighbours": {"Cu": "2 N at 1.96 Å and 3 O (1 at 2.01, 1 at 2.02 and 1 at 2.47 Å) [distorted CuN₂O₃ square pyramid; 2 more O at 2.79 to 2.82 Å]", "C1 and C8": "1 H at 1.07 to 1.08 Å and 2 N at 1.33 to 1.34 Å (N–C–N 110 to 111°)", "C2, C3, C4 and C6": "1 H at 1.07 to 1.08 Å, 1 C at 1.36 Å and 1 N at 1.37 to 1.38 Å (C–C–N 106 to 109°)", "C5 and C7": "3 H at 1.09 Å and 1 N at 1.45 Å", "O1 and O4": "1 N at 1.23 Å", "O2": "1 N at 1.29 Å and 2 Cu at 2.02 and 2.47 Å", "O3": "1 N at 1.28 Å and 1 Cu at 2.01 Å (N–O–Cu 116°)", "N1 and N6": "3 C at 1.34 to 1.45 Å", "N2 and N4": "2 C at 1.33 to 1.38 Å (106° apart) and 1 Cu at 1.96 Å", "N3 and N5": "2 O at 1.23 to 1.29 Å (115 to 116° apart)", "H1, H2, H3, H4, H5, H6, H7, H8, H9, H10, H11 and H12": "1 C at 1.07 to 1.09 Å"}, "shortest_distances_of_other_pairs_Å": {"Cu–Cu": 3.6}, "lowest_mixture_of_other_formulas": [{"formula": "NH4CH2O2N", "space_group": "Ibam", "share_of_atoms": 0.71, "formation_energy_eV_per_atom": -0.731, "structure_is_from": "the Materials Project"}, {"formula": "C", "share_of_atoms": 0.194}, {"formula": "N2", "space_group": "P4_2/mnm", "share_of_atoms": 0.065, "formation_energy_eV_per_atom": -0.047, "structure_is_from": "the Materials Project"}, {"formula": "Cu", "share_of_atoms": 0.032}], "energy_above_that_mixture_meV_per_atom": 384}, "structure": {"cell": {"a": 7.758, "b": 8.122, "c": 9.757, "alpha": 83.43, "beta": 77.97, "gamma": 78.54}, "sites": [["Cu", "2i", 0.1849, 0.4224, 0.365], ["C", "2i", 0.0718, 0.4045, 0.8133], ["C", "2i", 0.0833, 0.7308, 0.011], ["C", "2i", 0.1936, 0.6481, 0.0986], ["C", "2i", 0.207, 0.1299, 0.5843], ["C", "2i", 0.2463, 0.2399, 0.9864], ["C", "2i", 0.32, 0.0461, 0.6694], ["C", "2i", 0.3767, 0.9201, 0.2931], ["C", "2i", 0.4403, 0.2501, 0.5416], ["O", "2i", 0.0089, 0.8114, 0.6932], ["O", "2i", 0.0638, 0.6218, 0.5499], ["O", "2i", 0.4187, 0.5056, 0.3082], ["O", "2i", 0.4982, 0.2985, 0.1804], ["N", "2i", 0.0839, 0.3045, 0.9316], ["N", "2i", 0.0954, 0.5638, 0.2086], ["N", "2i", 0.1179, 0.7379, 0.5999], ["N", "2i", 0.2838, 0.257, 0.5042], ["N", "2i", 0.4596, 0.5801, 0.7788], ["N", "2i", 0.4666, 0.1245, 0.6414], ["H", "2i", 0.0784, 0.1062, 0.5758], ["H", "2i", 0.1077, 0.8049, 0.9125], ["H", "2i", 0.185, 0.4513, 0.7485], ["H", "2i", 0.2192, 0.251, 0.0992], ["H", "2i", 0.294, 0.1078, 0.9647], ["H", "2i", 0.2737, 0.8528, 0.3526], ["H", "2i", 0.3132, 0.937, 0.7427], ["H", "2i", 0.3353, 0.6413, 0.0877], ["H", "2i", 0.3283, 0.0552, 0.2935], ["H", "2i", 0.347, 0.3149, 0.936], ["H", "2i", 0.4104, 0.8836, 0.1853], ["H", "2i", 0.4634, 0.6698, 0.5006]], "relaxed_in": "r²SCAN+rVV10", "before_relaxation": {"source": "a measured one from the Crystallography Open Database", "space_group": "P-1", "cell": {"a": 7.828, "b": 8.487, "c": 10.054, "alpha": 80.35, "beta": 77.72, "gamma": 79.46}, "sites": [["Cu", "2i", 0.1861, 0.4229, 0.3675], ["C", "2i", 0.0675, 0.4011, 0.809], ["C", "2i", 0.0866, 0.7212, 0.0111], ["C", "2i", 0.1939, 0.6446, 0.0972], ["C", "2i", 0.2108, 0.1284, 0.5865], ["C", "2i", 0.2413, 0.2449, 0.9825], ["C", "2i", 0.3237, 0.0455, 0.6664], ["C", "2i", 0.3756, 0.9207, 0.2968], ["C", "2i", 0.4381, 0.252, 0.5451], ["O", "2i", 0.0052, 0.7955, 0.6808], ["O", "2i", 0.0618, 0.6202, 0.546], ["O", "2i", 0.4193, 0.5048, 0.3088], ["O", "2i", 0.4818, 0.3103, 0.1918], ["N", "2i", 0.0793, 0.3061, 0.9283], ["N", "2i", 0.0976, 0.5662, 0.2107], ["N", "2i", 0.1145, 0.7315, 0.5924], ["N", "2i", 0.2833, 0.2595, 0.509], ["N", "2i", 0.4654, 0.5775, 0.7749], ["N", "2i", 0.4664, 0.1245, 0.6406], ["H", "2i", 0.1016, 0.102, 0.5837], ["H", "2i", 0.1197, 0.7815, 0.9262], ["H", "2i", 0.1629, 0.4389, 0.748], ["H", "2i", 0.222, 0.2619, 0.0769], ["H", "2i", 0.2735, 0.1313, 0.9761], ["H", "2i", 0.2852, 0.8597, 0.3477], ["H", "2i", 0.3075, 0.952, 0.7277], ["H", "2i", 0.3153, 0.6447, 0.0822], ["H", "2i", 0.3333, 0.0341, 0.298], ["H", "2i", 0.3349, 0.3012, 0.9302], ["H", "2i", 0.4048, 0.8978, 0.2036], ["H", "2i", 0.4835, 0.6746, 0.491]]}}, "measured": ["Measured at an unlisted temperature: a = 7.828 Å, b = 8.487 Å, c = 10.054 Å, α = 80.35°, β = 77.72° and γ = 79.46° (Zhu, Acta Crystallographica E, 2012; COD 2234383). The relaxed volume is 7.6% smaller. In the measured cell, the relaxed fractional coordinates put every atom but H within 0.21 Å of its measured place, and every H within 0.26 Å. A measured place of H is often rough, above all where it was found with X-rays, which hardly see H and put it too near the atom that it is bonded to."], "notes_on_the_results": {"notes": ["DFT reaches this structure both by itself and after a learned potential has taken the relaxation's first steps. No distortion of lower symmetry was looked for, except any that an order of spins or orbitals brings, so the crystal may be unstable against one.", "Another state ties with parallel spins, which are shown by convention.", "The lowest orders that were compared lie within 1 meV per magnetic atom of each other, so in this method the crystal would order only below about 10 K, if at all, unless other pairs of spins couple more strongly.", "Its volume ends 8% smaller than in the measured structure from which it began. The calculation leaves out thermal and zero-point expansion.", "Through its 3 O, Cu shares an edge with 1 Cu. That count leaves out C and N.", "The strongest bonds, judged by their lengths, form separate Cu₂C₁₆O₈N₁₂H₂₄ groups, and the shortest contact between those is O–H at 2.32 Å. Between atoms other than H it is C–O at 3.08 Å.", "The magnetic order is undecided, since the lowest states are too close to rank with confidence.", "The gap depends on the order: in r²SCAN+rVV10 and on the same k-points, another state, with opposed spins and no net moment, has a gap that is 0.09 eV wider.", "The band gap runs from the top of the valence bands at the zone-boundary point k = (0.5, 0, 0.5) in the majority spin to the bottom of the conduction bands at Γ in the other. The least direct gap within one spin lies at the zone-boundary point k = (0, 0.5, 0.5). Here k is in the reciprocal axes of the conventional cell."]}, "run_times": {"relaxation_and_ground_state": ["The learned potential PET-MAD, first guess at the structure, which DFT may not use (62 atoms): 28 s on 4 vCPUs (Intel Xeon).", "r²SCAN+rVV10 single point, 25 runs: from 7 s (62 atoms, 12 k-points, spin-polarised, light settings) to 36 s (124 atoms, 6 k-points, spin-polarised, light settings) on 16 vCPUs, summing to 6.8 min.", "r²SCAN+rVV10 relaxation, 7 runs (spin-polarised): from 10 s (62 atoms, 18 k-points, 2 steps) to 2.3 min (124 atoms, 45 k-points, 2 steps) on 16 vCPUs, summing to 6.6 min.", "r²SCAN+rVV10 single point with band energies, 2 runs (62 atoms, 90 k-points, spin-polarised): 56 s (bands at 37 k-points) and 2.2 min (bands at 82 k-points) on 16 vCPUs.", "Together these used 4.4 vCPU-hours."]}}